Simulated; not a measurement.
{"formula": "AgIrTe4", "space_group": "P2/m", "property": "band gap", "method": {"name": "HSE06, without phonons or spin–orbit coupling, but for the values that name the coupling", "program": "dft", "known_error": "In our tests HSE06 closed several narrow gaps, of up to 0.3 eV, and an optical one of 0.75 eV. A zero can also be false where the real crystal has a lower symmetry."}, "notes": ["The calculation keeps the crystal's symmetry, so it could miss a gap that needs orbitals or charges to order, or atoms to pair."], "structure": {"cell": {"a": 5.256, "b": 4.063, "c": 7.424, "beta": 91.71}, "sites": [["Ag", "1a", 0, 0, 0], ["Ir", "1f", 0, 0.5, 0.5], ["Te", "2m", 0.2794, 0, 0.3806], ["Te", "2n", 0.2357, 0.5, 0.8207]], "relaxed_in": "r²SCAN+rVV10", "starting_structure": "a calculated one from the Alexandria database"}, "values": {"band_gap_eV": 0.0, "band_gap_with_spin_orbit_eV": 0.0}, "ground_state": {"method": "r²SCAN+rVV10", "program": "dft", "energy_above_hull_meV_per_atom": 29, "band_gap_eV": 0.0, "band_gap_with_spin_orbit_eV": 0.0, "magnetic_order": "none"}, "notes_on_the_results": {"notes": ["When HSE06 is made self-consistent with spin–orbit coupling, there is still no gap."]}, "run_times": {"this_property": ["HSE06 single point with band energies (6 atoms, 96 k-points, bands at 7 k-points): 19 s on 16 vCPUs (AMD EPYC).", "HSE06 single point (6 atoms, 96 k-points): 17 s on 16 vCPUs (AMD EPYC).", "r²SCAN+SOC single point with band energies (6 atoms, 168 k-points, with a search for the band edges over many further k-points): 17 s on 16 vCPUs (AMD EPYC).", "HSE06+SOC single point with band energies (6 atoms, 96 k-points, bands at 3 k-points): 2.2 min on 16 vCPUs (AMD EPYC).", "r²SCAN single point, 2 runs (6 atoms): 8 s (60 k-points) and 18 s (560 k-points) on 4 vCPUs (AMD EPYC).", "r²SCAN single point with band energies (6 atoms, 280 k-points, bands at 387 k-points): 10 s on 16 vCPUs (AMD EPYC).", "Together these used 55 vCPU-minutes."]}}